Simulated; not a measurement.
{"formula": "Eu2Te4O11", "space_group": "C2/c", "property": "magnetic ordering temperature, exchange couplings and magnons", "method": {"name": "r²SCAN+U (U = 5.4 eV on Eu) linear response, with a classical Monte Carlo", "program": "The DFT code and UppASD 6.0.2", "known_error": "Our tests had too few crystals with such spins to give its error."}, "notes": ["These values belong to the calculated collinear order, which may well not be the real one, and another order would have others.", "The spins are turned slightly, with all the electrons free to relax, and the energy is mapped on E = −Σ J e·e over pairs of unit vectors, so a positive J favours parallel spins.", "The response is on a k-mesh of 54 points, with 352 empty bands and a smearing of 0.05 eV.", "The Curie–Weiss temperature is much rougher than an ordering temperature, and can have the wrong sign where couplings compete.", "With the same couplings, quantum spins S would have mean-field and Curie–Weiss temperatures (S + 1)/S times as large as these classical ones.", "The model leaves out the spins' dipolar energy, which matters where they order at a few kelvin.", "With a U the couplings and magnons may still be too strong. Classical spins order too low, which can hide that in the temperature.", "The values leave out spin–orbit coupling.", "The remaining notes are on the crystal's structure and ground state.", "r²SCAN puts Eu's filled 4f levels too high, which narrows the gap of a compound of divalent Eu or closes it, and its volume can be 5% too small. It also binds trivalent Eu too weakly, by about 0.6 eV for each Eu atom beyond its usual error, in our test against measurement.", "Beside the open 4f shell of trivalent Ce, Eu or Yb, the gap in r²SCAN usually opens at the 4f levels, and was 4 to 8 times too narrow in our tests on five oxides.", "r²SCAN can choose the wrong magnetic order, or give one to a crystal that really has none."], "caution": "Some of these results are doubtful; see the notes after them.", "structure": {"cell": {"a": 12.555, "b": 5.208, "c": 16.286, "beta": 105.61}, "sites": [["Eu", "8f", 0.1189, 0.2462, 0.0373], ["Te", "8f", 0.1193, 0.2222, 0.6998], ["Te", "8f", 0.1312, 0.2214, 0.3745], ["O", "4e", 0, 0.6486, 0.25], ["O", "8f", 0.023, 0.0866, 0.5988], ["O", "8f", 0.0715, 0.3873, 0.4537], ["O", "8f", 0.1473, 0.4495, 0.1694], ["O", "8f", 0.2087, 0.0386, 0.9463], ["O", "8f", 0.2461, 0.0657, 0.6263]], "relaxed_in": "r²SCAN", "starting_structure": "a measured one from the Crystallography Open Database"}, "values": {"curie_temperature_K": null}, "ground_state": {"method": "r²SCAN", "program": "dft", "energy_above_hull_meV_per_atom": 0, "magnetic_order": "ferromagnetic", "kind_of_order_is_decided_in_this_method": false}, "notes_on_the_results": {"notes": ["None of the figures below is given as a value, since its Eu has the moment of the trivalent ion, whose real orbital moment cancels its spin, so that the real crystal may lack the model's spins on Eu.", "In this calculation it is an insulator. Its spins are Eu 6.00 μB, with what they induce around them.", "The chief couplings in meV, each with the first atom's number of such neighbours: Eu–Eu −0.27 (1 at 3.80 Å), 0.00 (1 at 3.88 Å), −0.19 (1 at 3.93 Å), +0.02 (1 at 6.42 Å).", "All of one atom's couplings add up to: Eu −0.40 meV. The model fades them out between 7 and 14 Å, and each sum is of the faded ones, though the chief couplings are given whole.", "Cooled in UppASD, the model ends in another collinear order, 0.45 meV per spin below this order. In that state the Eu–Eu pairs at 3.80 Å that are parallel in this order have a mean cosine of −1.00, and the Eu–Eu pairs at 3.93 Å that are parallel in this order have a mean cosine of −1.00.", "In a classical Monte Carlo (UppASD) the cooled state orders at 0.51 K, against 1.9 K in mean field. That state isn't the collinear order that was calculated. Couplings from small turns may not hold so far from the calculated order, so they suggest only that turning some spins would lower it. In one direction its order has next to no stiffness, since its layers or chains are hardly coupled or since couplings cancel, and a lone layer or chain of such spins never quite orders. So the Monte Carlo's figure is only an estimate: the temperature at which the order spreads across the finite sample that was simulated, or across one of its layers. Whether and where the real crystal orders would depend on its anisotropy and on quantum fluctuations, which are left out. The Curie–Weiss temperature is −1.5 K for these classical spins.", "In our tests this response put near neighbours' couplings up to about 4 meV too far in favour of the order that it started from. With couplings as weak as these, that can decide whether the order is stable, and raise its temperature and its magnons' energies and speeds.", "The remaining notes are on the crystal's structure and ground state.", "Its Eu has a moment of about 6 μB, which marks it as trivalent, or nearly so. The real trivalent ion has no moment in its ground state, since its orbital moment, which is left out here, cancels its spin. r²SCAN also puts its one empty majority-spin 4f level at or just above the Fermi level, which closes any real gap or makes it far too narrow.", "The magnetic order is undecided, since the lowest states are too close to rank with confidence.", "The gap depends on the order: in r²SCAN and on the same k-points, another state, with opposed spins and no net moment, has a gap that is 0.06 eV wider.", "The ground state's band edges weren't searched for again with spin–orbit coupling, so its gap with that may be too wide."]}, "run_times": {"this_property": ["r²SCAN+U single point (34 atoms, 36 k-points, spin-polarised, light settings): 21 s on 16 vCPUs (AMD EPYC).", "r²SCAN+U single point with exchange couplings (34 atoms, 54 k-points, spin-polarised): 10 min on 32 vCPUs (AMD EPYC).", "UppASD, classical Heisenberg Monte Carlo temperature scan with the model's ground state (4 spins and 186 couplings per cell, supercells of some thousands of spins): 78 s on 16 vCPUs (AMD EPYC).", "Together these used 6.0 vCPU-hours."]}}